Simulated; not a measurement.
{"formula": "CaIrZnIn", "space_group": "C2/m", "property": "electric field gradients and quadrupole couplings", "method": {"name": "r²SCAN", "program": "dft", "known_error": "These runs use's own PAW data, which differ from the ground state's."}, "notes": ["The gradients are for atoms at rest. Vzz is the tensor's principal value of largest size. A coupling is the size of eQVzz/h, for the isotope's tabulated quadrupole moment Q (Stone, IAEA, INDC(NDS)-0833, 2021).", "Spin–orbit coupling is left out, which can move the gradients at and beside Ir and In. In our tests it moved some heavy elements' by next to nothing, and Bi's in Bi₂Se₃ by over half."], "caution": "Some of these results are doubtful; see the notes after them.", "values": {"sites": {"Ca": {"Vzz_1e21_V_per_m2": -3.64, "asymmetry": 0.87, "isotope": "43Ca", "quadrupole_coupling_size_MHz": 3.6, "highest_NQR_line_MHz": 0.707}, "Ir": {"Vzz_1e21_V_per_m2": -5.36, "asymmetry": 0.36, "Vzz_axis": "along c", "isotope": "191Ir", "quadrupole_coupling_size_MHz": 106, "highest_NQR_line_MHz": 54.0}, "Zn": {"Vzz_1e21_V_per_m2": 6.47, "asymmetry": 0.1, "isotope": "67Zn", "quadrupole_coupling_size_MHz": 19.1, "highest_NQR_line_MHz": 5.71}, "In": {"Vzz_1e21_V_per_m2": 7.36, "asymmetry": 0.89, "isotope": "115In", "quadrupole_coupling_size_MHz": 137, "highest_NQR_line_MHz": 21.4}}}, "structure": {"cell": {"a": 10.542, "b": 4.178, "c": 7.592, "beta": 90.6}, "sites": [["Ca", "4i", 0.0635, 0, 0.2715], ["Ir", "4i", 0.2183, 0, 0.7383], ["Zn", "4i", 0.3315, 0, 0.4434], ["In", "4i", 0.3562, 0, 0.053]], "relaxed_in": "r²SCAN", "starting_structure": "a calculated one from the Open Quantum Materials Database"}, "ground_state": {"method": "r²SCAN", "program": "dft", "energy_above_hull_meV_per_atom": 49, "magnetic_order": "none"}, "notes_on_the_results": {"notes": ["By Löwdin's projections in the DFT code, Ir's d orbitals hold 8.45 electrons, and dxy + dx²−y² − (dxz + dyz)/2 − dz² is +0.06, with z along the axis of Vzz. These counts move charge from anions to cations, so they compare only between sites with like neighbours, and to about 0.03 electron. A positive imbalance makes Vzz more positive, but uneven p orbitals, which aren't counted, often outweigh it.", "The gradient at Ir is less sure than the known error says.", "At Ca, Zn and In, a coarser mesh of k-points may change the gradient by up to a quarter, or by 0.04 × 10²¹ V/m² where it is small.", "Where the asymmetry is near 1, Vzz's sign and axis say little."]}, "run_times": {"this_property": ["r²SCAN single point with electric field gradients (8 atoms, 2,400 k-points): 27 s on 16 vCPUs (Intel Xeon).", "r²SCAN single point with electric field gradients on a coarser k-mesh as a check (8 atoms, 1,296 k-points): 3.5 min on 4 vCPUs (Intel Xeon).", "r²SCAN single point (8 atoms, 540 k-points): 15 s on 16 vCPUs (AMD EPYC).", "Together these used 25 vCPU-minutes."]}}